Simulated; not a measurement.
{"step": "O2* → 2 O*", "covered_by": "(Cp)*, 3 in the cell, or 1.8 a nm²", "abbreviations": {"Cp": "cyclopentadienyl, C5H5"}, "face": "Ru(10-15)", "about": "Part of a network of reactions for the thermal atomic layer deposition of Ru on itself. The slab was cut from the crystal at rev-vdW-DF2's lattice (a = 2.711, c = 4.276 Å), and is 7.2 Å thick, with its lowest 50% of atoms held. It has narrow (0001) terraces, between steps of both close-packed sorts. In rev-vdW-DF2's tests of this slab with Cl, CO and an adatom, a finer k-mesh than the energies' moved an energy of adsorption by up to 0.01 eV (0.6%), a wider cell (where the site was the same) by 0.01 eV (0.6%), and more held layers by 0.13 eV (7.0%), where the percentages are of those energies' mean size.", "method": "Plane-wave PAW DFT in our DFT code. rev-vdW-DF2 made the structures and vibrations, from starts that learned potentials proposed, and r²SCAN+rVV10, optB88-vdW and RPBE are single points on those structures. optB88-vdW is close kin to rev-vdW-DF2, so their agreement shows little. RPBE has no dispersion, so it binds large fragments too weakly, to the slab and to each other. A star marks what is adsorbed. Energies are electronic, with no zero-point energy unless they say so. PET-MAD ran with D3 dispersion. The slab is Ru100, with its lowest 50 atoms held, in a cell of 1.69 nm² by 22.5 Å, with a dipole correction. Its k-mesh is 2×2 shifted for structures and 2×2 shifted for energies, which are extrapolated from a Gaussian smearing of 0.2 eV. Each energy had a search for lower electronic states. rev-vdW-DF2's also tested for a magnet, and the other methods have spin only where it found one. In a bond or a structure the slab's atoms are marked (s) and the layer's (l), and z is from the slab's highest atom under the layer alone. Atoms count as bonded within 1.22 times the sum of their covalent radii plus 0.1 Å, and hollows of different stacking aren't told apart. Wavenumbers are with the slab held still, so by the reduced mass the stretch of a bond to one of its atoms is too low, by up to about half where that atom is much the lighter. The layer is held still too, so the stretch of a heavy atom's bond to one of its light atoms can be several times too low. The layer's copies are spectators, and whatever the equation names is added to them. Every structure has that same count, which stay whole on the slab but are arranged anew, and its energy is taken against the layer alone, as its own search arranged it, which needn't be the lowest way. What is added can squeeze the spectators into the rest of a small cell, which can cost more than on a wide face at this coverage. Only a metal atom that is added, bare or in a complex, may bond to spectators, and not if one of its ligands is their like. Any other bond to one counts as another species, and so as another step. Whether such a layer would form, or last at a process's temperature, isn't tested here. Each reactant and product is at its lowest found, in a cell of its own with the whole layer. But O2* was sought by landing the free molecule, so a lower form may lie behind a barrier. A path may pass through such a form, and the values still count from the given one.", "the_layer_alone_in_rev-vdW-DF2": {"copies_by_their_bonds": {"C to 1 Ru (×4); C to 2 Ru": 2, "C to 1 Ru (×5)": 1}}, "search": "The learned potential PET-MAD began 18 scans and 40 guesses with the bonds half made, tried tops in 64 further arrangements of the spectators, and refined the lowest. DFT tried 4 of its lowest paths, and a lower one may exist. Moves between sites, of the spectators too, are taken to be faster than the step.", "known_errors": ["Against 15 barriers of small molecules on Ru, Rh, Ir and NiAl, derived from measurements (three are those of functionals that match molecular beams, one of them RPBE), the mean absolute error was 0.41 eV (46% of the mean size) in rev-vdW-DF2, 0.50 (55%) in r²SCAN+rVV10, 0.35 (39%) in optB88-vdW and 0.16 (18%) in RPBE. On average rev-vdW-DF2 put the 7 from the gas 0.56 eV (77%) too low, the 5 splittings on the surface 0.29 eV (31%) too low and the 3 recombinations 0.28 eV (22%) too high. In rev-vdW-DF2, 29 differences between them of over 0.2 eV (0.87 on average) were 58% off, and 86% had the right sign. So rev-vdW-DF2 missed our pass mark (0.2 eV and 25%, with differences under 50% off and 85% right in sign). RPBE met it. Trends between faces are barely tested. No measured case had a halogen, a precursor or a large ligand, or was on Mo or a silicide.", "That check is of clean faces. Among spectators only two values were checked, water's binding among O on Ru and CO's barrier to burning among O on Rh (with 0.44 of a layer, against the measured 0.5), and the mean absolute error was 0.18 eV (20% of the mean size) in rev-vdW-DF2, 0.33 (37%) in r²SCAN+rVV10, 0.18 (21%) in optB88-vdW and 0.27 (30%) in RPBE. These are too few for a pass.", "A lower arrangement may exist. A fragment that is no step's reactant has seldom had such a start.", "Of 161 random states and tops on covered faces, a search twice as long from another seed found one lower by over 0.1 eV for 29 (18%), by 1.12 eV at most, and only a higher one for 25. It found one for 1 of the 2 that had none.", "In 14 random cases with no spin in the narrower cells, VASP's r²SCAN+rVV10 gave the saddles' heights over their two ends within 0.008 eV of this program's on average (1.0% of their mean size), and 0.04 eV at worst."], "outcome": "On the lowest proposed path DFT found no saddle, and its start relaxed straight to the products. The top is no stationary point: DFT relaxed it with its reacting coordinates held where PET-MAD's path was highest, and with springs on any other bond within the adsorbate that was about to part.", "reaction_energy_eV": {"covered": {"rev-vdW-DF2": -6.44, "r²SCAN+rVV10": -6.66, "optB88-vdW": -6.42, "RPBE": -5.81, "range": "0.85 eV, 13% of their mean size (0.24 eV without RPBE)", "signs": "agree"}, "clean": {"rev-vdW-DF2": -3.57, "r²SCAN+rVV10": -3.83, "optB88-vdW": -3.57, "RPBE": -3.41}}, "in_rev-vdW-DF2": {"apart": {"O2*": "it lies clear of the slab", "O*": "O to 2 Ru"}, "along_the_path": {"top": {"eV_against_the_top_on_the_structures_mesh": 0.0, "parting_O1–O2_Å": 1.53, "bonded": "O to 1 Ru (×2)"}, "after": {"eV_against_the_top_on_the_structures_mesh": -1.62, "parting_O1–O2_Å": 3.01, "bonded": "O to 1 Ru (×2)"}}, "at_the_top": {"bonds_to_the_slab_Å": {"O1–Ru(s)": [1.87], "O2–Ru(s)": [1.87]}, "own_bonds_Å": {"O1–O2": 1.53}, "bader_charge_e": -0.92, "bader_charges_e": {"O1": -0.45, "O2": -0.46}, "work_function_eV": {"the_layer_alone": 3.99, "with_it": 4.26}, "wavenumbers_cm-1": "437i 100 213 244 538 549", "to_the_nearest_spectators_Å": ["O2–H(l) 2.88", "O2–H(l) 3.73", "O1–H(l) 4.48"], "structure_Å": "O1 0.00 0.00 1.81; O2 0.73 -1.34 1.81; Ru(s) 0.03 0.72 0.09; Ru(s) 1.32 -1.69 0.07; H(l) 2.98 -3.02 2.43; H(l) -1.41 -4.39 2.04; H(l) -4.44 -0.32 2.28"}}, "notes": ["O2* is bound differently on the clean face (O to 1 Ru (×2)), so the two faces' values are of unlike states.", "Some of the clean face's values are from a cell of another width.", "Where a top lies below the reactants or the products, the barrier is only the rise to the higher of those."], "doubts": ["The barrier to getting through the layer from the gas has no estimate here, and may be what limits this step.", "Some of these results are doubtful; see the notes after them."], "notes_on_the_results": {"doubts": ["O2* had the program's warning on its electronic state: unconfirmed state.", "In rev-vdW-DF2 4 of 5 starts of O2* didn't stay as they were. The lowest of those became 2 O*, 5.96 eV below the given state, which may be short-lived.", "On PET-MAD 24 of 56 starts of O2* broke up, so it may split where it reaches the slab, as most of those starts put it in a ready hole in the layer. Its state is only the lowest that stayed whole.", "In rev-vdW-DF2 2 of 3 starts of O2* on the clean face didn't stay as they were. The lowest of those became 2 O*, 2.82 eV below the given state, which may be short-lived.", "On PET-MAD 13 of 40 starts of O2* on the clean face broke up, so it may split as it lands. Its state is only the lowest that stayed whole."]}, "run_times": ["a search for a fragment's layers with the learned potential PET-MAD (200 atoms): 5,025 s on 16 vCPUs (AMD EPYC).", "anneals by molecular dynamics, and relaxations with a learned potential, and not DFT (130 atoms): 131 s on one shared H100.", "relaxations with a learned potential, and not DFT (130 atoms): 1 s on one shared H100.", "rev-vdW-DF2 relaxation of a slab in our DFT code, 4 runs (130 atoms): 871 to 1,435 s each on 16 vCPUs (AMD EPYC).", "rev-vdW-DF2 single point on a slab in our DFT code, with a search for lower electronic states, 4 runs (130 to 132 atoms): 76 to 1,127 s each on 16 vCPUs (AMD EPYC, Intel Xeon).", "a search for a fragment's poses with the learned potential PET-MAD (102 atoms): 340 s on 16 vCPUs (AMD EPYC).", "a search for a step's saddles with the learned potential PET-MAD, 2 runs (102 to 132 atoms): 1,234 to 3,604 s each on 16 vCPUs (Intel Xeon).", "a search for a fragment's poses among spectators with the learned potential PET-MAD (132 atoms): 846 s on 16 vCPUs (Intel Xeon).", "rev-vdW-DF2 search for a saddle and its ends in our DFT code, with the learned potential PET-MAD choosing the steps (132 atoms): 8,412 s on 16 vCPUs (Intel Xeon).", "r²SCAN+rVV10 single point on a slab in our DFT code, with a search for lower electronic states, 2 runs (130 to 132 atoms): 300 to 1,019 s each on 16 vCPUs (AMD EPYC, Intel Xeon).", "optB88-vdW single point on a slab in our DFT code, with a search for lower electronic states, 2 runs (130 to 132 atoms): 98 to 124 s each on 16 vCPUs (AMD EPYC).", "RPBE single point on a slab in our DFT code, with a search for lower electronic states, 2 runs (130 to 132 atoms): 65 to 100 s each on 16 vCPUs (AMD EPYC, Intel Xeon).", "rev-vdW-DF2 force constants of an adsorbate by finite differences in our DFT code (132 atoms): 1,139 s on 16 vCPUs (Intel Xeon)."]}